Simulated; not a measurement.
{"formula": "HfCoSb", "space_group": "F-43m", "property": "relaxed structure and ground state", "method": {"name": "PBE0", "program": "dft", "in_general": "The crystal is relaxed with density functional theory in a plane-wave PAW code, using PBE0, a hybrid functional with a quarter of exact exchange, with spin. DFT starts from a learned potential's guess (PET-MAD or PET-OMat) where that lies near the starting structure, and from the starting structure too where the guess goes far. A few collinear magnetic orders are tried wherever a moment survives, and the relaxation keeps the starting symmetry unless such an order lowers it. All this is at 0 K, for perfectly ordered crystals, without zero-point energy, spin–orbit coupling, a Hubbard U or long-range dispersion forces. Here r²SCAN relaxes each crystal first and searches its magnetic orders. PBE0 then relaxes it again on a coarser k-mesh, and its energy is corrected to the usual mesh by the change that r²SCAN shows between the two. In HSE06, where we tested it, that leaves an error of about 2 meV per atom in an insulator, and up to 20 in a metal. Where both functionals give a crystal no moments and a gap of over 0.15 eV, and r²SCAN shows that the coarser mesh displaces its structure, that is corrected in the same way.", "caveats": ["Here k is in the reciprocal axes of the conventional cell. PBE0 is meant for wide gaps. In our tests, those that it put under 5 eV were 0.5 eV too wide on average, though ZnO's and AgCl's were a little too narrow.", "The hcp Co that was compared keeps the crystal's symmetry. In our tests in HSE06, a state of its d orbitals with lower symmetry lay up to 0.11 eV per atom below that, though still above fcc Co."]}, "notes": ["The hcp Co that was compared keeps the crystal's symmetry. In our tests in HSE06, a state of its d orbitals with lower symmetry lay up to 0.11 eV per atom below that, though still above fcc Co."], "structure": {"cell": {"a": 6.007}, "sites": [["Hf", "4a", 0, 0, 0], ["Co", "4c", 0.25, 0.25, 0.25], ["Sb", "4b", 0.5, 0.5, 0.5]], "relaxed_in": "PBE0", "starting_structure": "a calculated one from the Open Quantum Materials Database", "before_relaxation": {"space_group": "F-43m", "cell": {"a": 6.026}, "sites": [["Hf", "4a", 0, 0, 0], ["Co", "4c", 0.25, 0.25, 0.25], ["Sb", "4b", 0.5, 0.5, 0.5]]}}, "values": {"volume_Å3_per_atom": 18.07, "density_g_per_cm3": 11.01, "formation_energy_eV_per_atom": -0.623, "band_gap_eV": 2.16, "least_direct_gap_eV": 3.18, "magnetic_order": "none"}, "notes_on_the_results": {"notes": ["Relaxed HfCoSb: space group F-43m, 3 atoms in the primitive cell, 18.07 Å³ per atom, 11.01 g/cm³", "Neighbours: Hf has 4 Co at 2.60 Å and 6 Sb at 3.00 Å. Co has 4 Hf at 2.60 Å and 4 Sb at 2.60 Å. Sb has 4 Co at 2.60 Å and 6 Hf at 3.00 Å.", "Formation energy: −0.623 eV per atom, from hcp Hf (space group P6_3/mmc), ferromagnetic fcc Co (space group Fm-3m; PBE0 puts this form 130 meV per atom lower than hcp Co) and rhombohedral Sb (space group R-3m).", "Magnetism: no moments. No lower state with moments came from a search in r²SCAN, or from a start with high spins in PBE0.", "r²SCAN had relaxed the crystal to 18.26 Å³ per atom.", "Band gap (PBE0): 2.16 eV, indirect, from Γ to X. The least direct gap is 3.18 eV, at a point near k = (0.29, 0, 0). On this structure r²SCAN's gap is 1.31 eV, from L to X, and its least direct gap is 2.07 eV. Here k is in the reciprocal axes of the conventional cell. PBE0 is meant for wide gaps. In our tests, those that it put under 5 eV were 0.5 eV too wide on average, though ZnO's and AgCl's were a little too narrow."]}, "run_times": {"this_calculation": ["The learned potential PET-OMat, first guess at the structure, which DFT may not use (3 atoms): 12 s on 4 vCPUs (AMD EPYC).", "r²SCAN single point, 4 runs (3 atoms): from 3 s (5×5×5 k-mesh) to 4 s (864 k-points) on 4 vCPUs (AMD EPYC), summing to 15 s.", "r²SCAN relaxation (3 atoms, 6×6×6 k-mesh, 4 steps): 5 s on 4 vCPUs (AMD EPYC).", "PBE0 single point, 2 runs (3 atoms, 5×5×5 k-mesh): 9 s and 13 s (spin-polarised) on 16 vCPUs (Intel Xeon).", "PBE0 single point (3 atoms, 5×5×5 k-mesh, spin-polarised): 26 s on 16 vCPUs (Intel Xeon).", "PBE0 relaxation (3 atoms, 5×5×5 k-mesh, 4 steps): 10 s on 16 vCPUs (AMD EPYC).", "r²SCAN single point with band energies, 2 runs (3 atoms, 6×6×6 k-mesh): 4 s (bands at 45 k-points) and 4 s (bands at 23 k-points) on 4 vCPUs (AMD EPYC).", "PBE0 single point with band energies (3 atoms, 7×7×7 k-mesh, bands at 4 k-points): 19 s on 16 vCPUs (AMD EPYC).", "Together these used 23 vCPU-minutes."]}}